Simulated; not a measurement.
{"series": "Capture at the levels of Zr_Ga in zinc-blende GaP", "what_changes": "the charge", "about": "These values are gathered from the members' own records, and the series may have further members that aren't given here. A pair of members is compared in the methods that have both. The methods disagree on it if two put it in opposite orders, each by more than any stated margin, and it's otherwise too close to tell if one is within that margin. Signs are counted likewise. A percentage is null where the mean size is within the margin. Agreement between methods doesn't show that they're right.", "quantities": [{"quantity": "the level above the valence band, in eV", "methods_and_checks": ["DFT, in supercells of 120 to 224 sites, with the screened hybrid HSE06, r²SCAN with 1/ε∞ of exact exchange (DD-r²SCAN), the middle-range hybrid HISS and plain r²SCAN. Each has its own band edges and its own curves, along the line between the two charges' minima. A small v is a vacancy. HSE06's levels passed their lab check, missing 55 measured ones, mostly in Si, Ge and GaN, by 0.13 eV on average (10% of the gap), while HISS's and r²SCAN's failed it. HSE06's differences within a host missed by 0.14 eV, nearly their own mean size, its only three in oxides were about 0.4 eV too shallow, and no gate oxide or silicon nitride was checked."], "members": [{"member": "(+1/0)", "HSE06": 1.3, "DD-r²SCAN": 1.32, "HISS": 1.43, "r²SCAN": 1.07}, {"member": "(0/-1)", "HSE06": 1.97, "DD-r²SCAN": 1.95, "HISS": 2.25, "r²SCAN": 1.62}], "agreement": {"margin": 0.03, "all methods": {"on_each_member's_sign": {"agree": 2, "disagree": 0}, "on_each_pair's_order": {"disagree": 0}}, "DD-r²SCAN against HSE06": {"on_each_member's_sign": {"agree": 2, "disagree": 0}, "on_each_pair's_order": {"disagree": 0}, "mean_difference": 0.0, "mean_absolute_difference_as_percent_of_the_mean_size": 1.2, "mean_absolute_difference_in_changes_between_members_as_percent_of_their_mean_size": 6.0}, "HISS against HSE06": {"on_each_member's_sign": {"agree": 2, "disagree": 0}, "on_each_pair's_order": {"disagree": 0}, "mean_difference": 0.205, "mean_absolute_difference_as_percent_of_the_mean_size": 12.5, "mean_absolute_difference_in_changes_between_members_as_percent_of_their_mean_size": 22.4}, "r²SCAN against HSE06": {"on_each_member's_sign": {"agree": 2, "disagree": 0}, "on_each_pair's_order": {"disagree": 0}, "mean_difference": -0.29, "mean_absolute_difference_as_percent_of_the_mean_size": 17.7, "mean_absolute_difference_in_changes_between_members_as_percent_of_their_mean_size": 17.9}}}, {"quantity": "the mean of the two charges' relaxation energies, in eV", "methods_and_checks": ["DFT, in supercells of 120 to 224 sites, with the screened hybrid HSE06, r²SCAN with 1/ε∞ of exact exchange (DD-r²SCAN), the middle-range hybrid HISS and plain r²SCAN. Each has its own band edges and its own curves, along the line between the two charges' minima. A small v is a vacancy. These missed their lab check: 20 in HSE06, mostly in GaN, were too large by 0.17 eV on average (53% of their mean), as an offset and not a factor, though changes within a host were good to 28%."], "members": [{"member": "(+1/0)", "HSE06": 0.1, "DD-r²SCAN": 0.1, "HISS": 0.12, "r²SCAN": 0.09}, {"member": "(0/-1)", "HSE06": 0.07, "DD-r²SCAN": 0.07, "HISS": 0.08, "r²SCAN": 0.07}], "agreement": {"margin": 0.03, "all methods": {"on_each_member's_sign": {"agree": 2, "disagree": 0}, "on_each_pair's_order": {"agree": 0, "disagree": 0}}, "DD-r²SCAN against HSE06": {"on_each_member's_sign": {"agree": 2, "disagree": 0}, "on_each_pair's_order": {"agree": 0, "disagree": 0}, "mean_difference": 0.0, "mean_absolute_difference_as_percent_of_the_mean_size": 0.0, "mean_absolute_difference_in_changes_between_members_as_percent_of_their_mean_size": null}, "HISS against HSE06": {"on_each_member's_sign": {"agree": 2, "disagree": 0}, "on_each_pair's_order": {"agree": 0, "disagree": 0}, "mean_difference": 0.015, "mean_absolute_difference_as_percent_of_the_mean_size": 17.6, "mean_absolute_difference_in_changes_between_members_as_percent_of_their_mean_size": null}, "r²SCAN against HSE06": {"on_each_member's_sign": {"agree": 2, "disagree": 0}, "on_each_pair's_order": {"agree": 0, "disagree": 0}, "mean_difference": -0.005, "mean_absolute_difference_as_percent_of_the_mean_size": 5.9, "mean_absolute_difference_in_changes_between_members_as_percent_of_their_mean_size": null}}}, {"quantity": "the classical barrier to capturing an electron, in eV, where the level is in the gap and the curves give one under 2.5", "methods_and_checks": ["DFT, in supercells of 120 to 224 sites, with the screened hybrid HSE06, r²SCAN with 1/ε∞ of exact exchange (DD-r²SCAN), the middle-range hybrid HISS and plain r²SCAN. Each has its own band edges and its own curves, along the line between the two charges' minima. A small v is a vacancy. These missed their lab check: half of 16 in HSE06 were 0.12 to 2.3 eV where the measured activation energy is under 0.09, so a high one doesn't show that the real capture is slow."], "members": [{"member": "(+1/0)", "note": "HSE06's, DD-r²SCAN's, HISS's and r²SCAN's rest on an extended curve."}, {"member": "(0/-1)"}]}]}